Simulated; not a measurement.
{"formula": "Tm3AuO6", "space_group": "P-1", "property": "electric field gradients and quadrupole couplings", "method": {"name": "r²SCAN", "program": "our DFT code", "known_error": "These runs use's own PAW data, which differ from the ground state's."}, "notes": ["The gradients are for atoms at rest. Vzz is the tensor's principal value of largest size. A coupling is the size of eQVzz/h, for the isotope's tabulated quadrupole moment Q (Stone, IAEA, INDC(NDS)-0833, 2021). A site's number counts its element's sites in the structure's order.", "Spin–orbit coupling is left out, which can move the gradients at and beside Au. In our tests it moved some heavy elements' by next to nothing, and Bi's in Bi₂Se₃ by over half.", "Any hyperfine field from the 4f moments of Tm is left out.", "The remaining notes are on the crystal's structure and ground state.", "Tm is calculated as trivalent, with its 4f electrons held in the core, so their moment and levels are left out. Its PAW file is pslibrary's, regenerated with an added f projector that was set by agreement with VASP.", "Tm's empty 4f level may really lie below the conduction band, and narrow the gap.", "The gap in r²SCAN is usually too narrow, unless a real 4f level lies inside it.", "The ground state's values with spin–orbit coupling are our DFT code's without it, plus the changes that VASP finds in r²SCAN, since our DFT code can't add it with our PAW files that hold 4f electrons in the core."], "caution": "Some of these results are doubtful; see the notes after them.", "values": {"sites": {"Tm1": {"Vzz_1e21_V_per_m2": null}, "Tm2": {"Vzz_1e21_V_per_m2": null}, "Au": {"Vzz_1e21_V_per_m2": 11.9, "asymmetry": 0.6, "Vzz_axis": "at 84° to its shortest bond (to O)", "isotope": "197Au", "quadrupole_coupling_size_MHz": 157, "highest_NQR_line_MHz": 83.2}, "O1": {"Vzz_1e21_V_per_m2": 12.7, "asymmetry": 0.13, "isotope": "17O", "quadrupole_coupling_size_MHz": 7.86, "highest_NQR_line_MHz": 2.35}, "O2": {"Vzz_1e21_V_per_m2": 12.7, "asymmetry": 0.2, "isotope": "17O", "quadrupole_coupling_size_MHz": 7.89, "highest_NQR_line_MHz": 2.35}, "O3": {"Vzz_1e21_V_per_m2": -1.63, "asymmetry": 0.45, "isotope": "17O", "quadrupole_coupling_size_MHz": 1.01, "highest_NQR_line_MHz": 0.292}}}, "structure": {"cell": {"a": 3.491, "b": 5.457, "c": 6.934, "alpha": 89.6, "beta": 77.24, "gamma": 88.76}, "sites": [["Tm", "1a", 0, 0, 0], ["Tm", "2i", 0.3876, 0.5316, 0.263], ["Au", "1b", 0, 0, 0.5], ["O", "2i", 0.1286, 0.2008, 0.7154], ["O", "2i", 0.1679, 0.68, 0.6049], ["O", "2i", 0.4763, 0.2561, 0.0314]], "relaxed_in": "r²SCAN", "starting_structure": "a guess, made by putting other elements into another crystal's structure, and relaxing or resizing it with learned potentials"}, "ground_state": {"method": "r²SCAN", "program": "our DFT code", "energy_above_hull_meV_per_atom": 0, "magnetic_order_without_4f_moments": "none"}, "notes_on_the_results": {"notes": ["In 10²¹ V/m², Vzz comes out as +34.2 (asymmetry 0.13) at Tm1 and −6.93 (asymmetry 0.22) at Tm2. That isn't given as a value, since the 4f electrons are frozen as a round shell, which leaves out their own gradient.", "By Löwdin's projections in our DFT code, Au's d orbitals hold 9.01 electrons, and dxy + dx²−y² − (dxz + dyz)/2 − dz² is −0.68, with z along the axis of Vzz. These counts move charge from anions to cations, so they compare only between sites with like neighbours, and to about 0.03 electron. A positive imbalance makes Vzz more positive, but uneven p orbitals, which aren't counted, often outweigh it.", "The gradient at Au is less sure than the known error says. Those of linear gold(I) were 11 to 38% too small, and those of square-planar gold(III) up to 1.9 mm/s off, most of all where the measured one is near zero."]}, "run_times": {"this_property": ["Our DFT code, r²SCAN single point with electric field gradients (10 atoms, 330 k-points): 61 s on 4 vCPUs (Intel Xeon).", "Our DFT code, r²SCAN single point (10 atoms, 330 k-points): 26 s on 16 vCPUs (Intel Xeon).", "Together these used 11 vCPU-minutes."]}}